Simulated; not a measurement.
{"formula": "BaFeCr2O8", "space_group": "P-1", "property": "band gap", "method": {"name": "HSE06, without phonons or spin–orbit coupling", "program": "dft", "known_error": "In our tests on 44 magnetic insulators of 3d metals, HSE06 missed the measured gap, mostly an edge of absorption, by 0.7 eV on average, and was usually too wide."}, "notes": ["Whether the gap is direct is judged in the zone of the magnetic cell, which is twice as large as the crystal's primitive cell and folds its bands.", "The remaining notes are on the crystal's structure and ground state.", "r²SCAN+U can choose the wrong magnetic order, or give one to a crystal that really has none.", "With a U, an order of the d orbitals can distort a crystal far more than it really does."], "structure": {"cell": {"a": 5.348, "b": 5.36, "c": 7.268, "alpha": 89.33, "beta": 89.89, "gamma": 60.19}, "sites": [["Ba", "1a", 0, 0, 0], ["Fe", "1b", 0, 0, 0.5], ["Cr", "2i", 0.3316, 0.3373, 0.747], ["O", "2i", 0.1033, 0.2374, 0.6767], ["O", "2i", 0.2294, 0.6699, 0.6789], ["O", "2i", 0.3335, 0.3301, 0.9716], ["O", "2i", 0.3407, 0.8882, 0.3227]], "relaxed_in": "r²SCAN+U (U = 2.5 eV on Fe and 1 eV on Cr)", "starting_structure": "a calculated one from the Alexandria database"}, "values": {"band_gap_eV": 1.6, "gap_type": "indirect", "least_direct_gap_eV": 1.63, "sizes_of_the_largest_moments_within_atomic_spheres_μB": {"Fe": 3.46}}, "ground_state": {"method": "r²SCAN+U", "program": "dft", "energy_above_hull_meV_per_atom": 56, "band_gap_eV": 1.07, "magnetic_order": "antiferromagnetic", "kind_of_order_is_decided_in_this_method": false}, "notes_on_the_results": {"notes": ["The remaining notes are on the crystal's structure and ground state.", "The crystal's relaxation began in space group P-3m1 with 12 atoms in the primitive cell, and didn't keep that symmetry."]}, "run_times": {"this_property": ["HSE06 single point with band energies (24 atoms, 24 k-points, bands at 5 k-points, spin-polarised): 2.0 min on 16 vCPUs (AMD EPYC)."]}}